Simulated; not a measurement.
{"formula": "MnIn2SnI6", "space_group": "R3", "property": "Bader charges", "method": {"name": "r²SCAN+U+rVV10 (U = 1.7 eV on Mn), with Bader's analysis of the density", "program": "our DFT code", "known_error": "In our tests on over 100 crystals, our DFT code's and VASP's mean charges of an element differed by 0.01 e in the median, and by about 0.3 e at most, in perchlorates, where our DFT code's match a calculation with all the electrons."}, "notes": ["A Bader charge is not an oxidation state: in a salt it's usually smaller, and in an alloy it also counts how the atoms share the space.", "Our own script averages the atoms' charges, and gives any maximum of the density on a bond between two like atoms of a non-metal or metalloid to those atoms.", "The values leave out spin–orbit coupling.", "The remaining notes are on the crystal's structure and ground state.", "In our tests on five chlorides and bromides, the gap in r²SCAN with a U was up to 1.5 eV too narrow.", "With spin–orbit coupling a gap in r²SCAN+U+rVV10 is usually too narrow, so it needn't be nearer the real one than the gap without.", "r²SCAN+U+rVV10 can choose the wrong magnetic order, or give one to a crystal that really has none."], "caution": "The crystal's structure or ground state is in some doubt; see the notes after the results.", "values": {"mean_charges_e": {"Mn": 1.21, "In": 0.67, "Sn": 1.0, "I": -0.59}, "mean_basin_volumes_Å3": {"Mn": 13.7, "In": 34.9, "Sn": 24.6, "I": 48.4}}, "structure": {"cell": {"a": 8.253, "c": 20.291}, "sites": [["Mn", "3a", 0, 0, 0], ["In", "3a", 0, 0, 0.2124], ["In", "3a", 0, 0, 0.7083], ["Sn", "3a", 0, 0, 0.4989], ["I", "9b", 0.0224, 0.6058, 0.7527], ["I", "9b", 0.0799, 0.3434, 0.5903]], "relaxed_in": "r²SCAN+U+rVV10 (U = 1.7 eV on Mn)", "starting_structure": "a calculated one from the Alexandria database"}, "ground_state": {"method": "r²SCAN+U+rVV10", "program": "our DFT code", "energy_above_hull_meV_per_atom": 72, "magnetic_order": "antiferromagnetic"}, "notes_on_the_results": {"notes": ["The remaining notes are on the crystal's structure and ground state.", "The ground state's band edges weren't searched for again with spin–orbit coupling, so its gap with that may be too wide."]}, "run_times": {"this_property": ["Our DFT code, r²SCAN+U+rVV10 single point with Bader charges (20 atoms, 64 k-points, spin-polarised): 75 s on 16 vCPUs (AMD EPYC)."]}}